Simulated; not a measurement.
{"formula": "Ba7SrTi8O24", "space_group": "I4mm", "property": "second-order optical susceptibility", "method": {"name": "r²SCAN perturbation theory to third order, for the electrons at low frequency with the ions held", "program": "The DFT code, with our own scripts for the figures over directions", "known_error": "In our tests on 17 crystals with gaps over 1.5 eV in r²SCAN, a main entry was typically 15% from the one measured with infrared light and at worst 3 times it, in NaNO₂, and small entries were far rougher."}, "notes": ["The response has local fields but no excitons, and keeps r²SCAN's own gap, which is about 2.2 eV on its k-mesh, though a mesh can miss the band edges.", "d is half of χ⁽²⁾, in Voigt's notation with x, y and z along a, b and c. Symmetry, and Kleinman's at low frequency, gives the entries that aren't listed, and all change sign in the inverted crystal.", "A powder's d is Kurtz and Perry's root mean square over orientations, which ignores phase matching. The largest d is a size, without its sign.", "The remaining notes are on the crystal's structure and ground state.", "The gap in r²SCAN is typically 20 to 30% too narrow, by our tests."], "caution": "Some of these results are doubtful; see the notes after them.", "structure": {"cell": {"a": 7.928, "c": 16.353}, "sites": [["Ba", "2a", 0, 0, 0], ["Ba", "2a", 0, 0, 0.2486], ["Ba", "2a", 0, 0, 0.4981], ["Ba", "4b", 0, 0.5, 0.2488], ["Ba", "4b", 0, 0.5, 0.499], ["Sr", "2a", 0, 0, 0.7528], ["Ti", "8c", 0.2482, 0.2482, 0.6292], ["Ti", "8c", 0.2489, 0.2489, 0.8774], ["O", "8c", 0.2455, 0.2455, 0.7406], ["O", "8c", 0.2494, 0.2494, 0.9894], ["O", "8d", 0.2466, 0, 0.8671], ["O", "8d", 0.2481, 0, 0.6189], ["O", "8d", 0.251, 0, 0.1201], ["O", "8d", 0.2511, 0, 0.3679]], "relaxed_in": "r²SCAN", "starting_structure": "an ordered model of a disordered alloy, made by putting other elements into a structure from the Materials Project or the Crystallography Open Database and relaxing it with the learned potential PET-OMat"}, "values": {"powder_d_pm_per_V": 12.4, "largest_d_with_pump_and_harmonic_polarised_alike_pm_per_V": 14.8, "light_polarised_for_that_d": "at θ = 47° from z, at any φ", "d_pm_per_V": {"d31": -10.9, "d33": -9.02}, "refractive_indices_for_light_polarised": {"across c": 2.384, "along c": 2.242}, "miller_ratio_pm_per_V": 0.14}, "ground_state": {"method": "r²SCAN", "program": "dft", "energy_above_hull_meV_per_atom": 4, "magnetic_order": "none"}, "notes_on_the_results": {"notes": ["Miller's ratio is the powder's d over the cube of the mean linear susceptibility. The run bounds its own numerical error at 0.03 pm/V in an entry of d.", "A vibration at Γ is imaginary, at 118i cm⁻¹, so in r²SCAN the crystal would distort, unless zero-point motion or heat holds it. The values are for the structure as it stands."]}, "run_times": {"this_property": ["r²SCAN DFPT Raman tensors and χ⁽²⁾ with their ground state (40 atoms, 3×3×3 k-mesh, further k-points of its own for the field's response): 4.2 min on 16 vCPUs (AMD EPYC)."]}}